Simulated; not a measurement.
{"series": "Rh(C2H4)2(Cp)* + H* → Rh(C2H4)2* + CpH* (CpH is cyclopentadiene, C5H6) (Cp is cyclopentadienyl, C5H5), on the clean faces of conductors", "what_changes": "the face", "about": "These values are gathered from the members' own records, and the series may have further members that aren't given here. A pair of members is compared in the methods that have both. The methods disagree on it if two put it in opposite orders, each by more than any stated margin, and it's otherwise too close to tell if one is within that margin. Signs are counted likewise. A percentage is null where the mean size is within the margin. Agreement between methods doesn't show that they're right.", "quantities": [{"quantity": "the reaction's energy, in eV", "methods_and_checks": ["Plane-wave PAW DFT. rev-vdW-DF2 made the structures and vibrations, from starts that learned potentials proposed, and r²SCAN+rVV10, optB88-vdW and RPBE are single points on those structures. optB88-vdW is close kin to rev-vdW-DF2, so their agreement shows little, and RPBE has no dispersion, so it binds large fragments too weakly. A star marks what is adsorbed. Each fragment is alone in its cell on a clean face, where a film that grows is crowded and rough. Energies are electronic, with no zero-point energy unless they say so. Against 9 binding energies of H, O and small molecules on Ru, Rh and Ir, derived from measurements, the mean absolute error was 0.33 eV (29% of the mean size) in rev-vdW-DF2, 0.49 (43%) in r²SCAN+rVV10, 0.33 (29%) in optB88-vdW and 0.29 (25%) in RPBE. In rev-vdW-DF2, all of them were too strong. RPBE's error is mostly that of NH₃ and two alkanes, which it binds too weakly or not at all. In rev-vdW-DF2, 7 differences between them of over 0.2 eV (0.61 on average) were 25% off, and 100% had the right sign. So rev-vdW-DF2 missed our pass mark (0.2 eV and 25%, with differences under 50% off and 85% right in sign). Trends between faces are barely tested. No measured case had a halogen, a precursor or a large ligand, or was on Mo or a compound. In all 26 whole reactions that were checked against tabulated enthalpies (of metal halides, carbonyls and RuO₄), all four methods put the way from the gaseous precursor to the film too far uphill, by a mean 1.6 to 1.9 eV a molecule (47% to 57% of the mean size). Their spread doesn't show this error, and how it's shared among the steps is unknown."], "members": [{"member": "MnP-type RhSi(011)", "note": "Rh(C2H4)2(Cp)* is taken as it lands from the gas, with no full bond from its Rh to the slab. A form with one may be much lower, and may be the one in which it lands on another face.", "rev-vdW-DF2": -2.18, "r²SCAN+rVV10": -2.3, "optB88-vdW": -2.07, "RPBE": -1.59}, {"member": "Rh(100)", "note": "Rh(C2H4)2(Cp)* has a ring that lies on the slab, and holds its Rh by only one carbon, so it's well on the way to splitting.", "rev-vdW-DF2": -0.52, "r²SCAN+rVV10": -0.45, "optB88-vdW": -0.62, "RPBE": -0.83}, {"member": "Rh(111)", "note": "Rh(C2H4)2(Cp)* is taken as it lands from the gas, with no full bond from its Rh to the slab. A form with one may be much lower, and may be the one in which it lands on another face.", "rev-vdW-DF2": -1.26, "r²SCAN+rVV10": -1.38, "optB88-vdW": -1.32, "RPBE": -0.73}, {"member": "Rh(211)", "note": "Rh(C2H4)2(Cp)* has a ring that lies on the slab, and holds its Rh by only one carbon, so it's well on the way to splitting. Rh(C2H4)2* has a pose 0.15 eV lower in rev-vdW-DF2 that counts as broken, though its Rh–C distance is only 2.75 Å, so its energy depends on where a bond is taken to end.", "rev-vdW-DF2": -1.34, "r²SCAN+rVV10": -1.33, "optB88-vdW": -1.39, "RPBE": -1.87}, {"member": "RhAl(110)", "note": "Rh(C2H4)2(Cp)* is taken as it lands from the gas, with no full bond from its Rh to the slab. A form with one may be much lower, and may be the one in which it lands on another face.", "rev-vdW-DF2": -1.57, "r²SCAN+rVV10": -1.7, "optB88-vdW": -1.5, "RPBE": -0.85}], "agreement": {"margin": 0.05, "all methods but RPBE": {"on_each_member's_sign": {"agree": 5, "disagree": 0}, "on_each_pair's_order": {"agree": 9, "disagree": 0, "too_close_to_tell": 1}}, "all methods": {"on_each_member's_sign": {"agree": 5, "disagree": 0}, "on_each_pair's_order": {"agree": 5, "disagree": 3, "too_close_to_tell": 2}}, "r²SCAN+rVV10 against rev-vdW-DF2": {"on_each_member's_sign": {"agree": 5, "disagree": 0}, "on_each_pair's_order": {"agree": 9, "disagree": 0, "too_close_to_tell": 1}, "mean_difference": -0.058, "mean_absolute_difference_as_percent_of_the_mean_size": 6.6, "mean_absolute_difference_in_changes_between_members_as_percent_of_their_mean_size": 14.6}, "optB88-vdW against rev-vdW-DF2": {"on_each_member's_sign": {"agree": 5, "disagree": 0}, "on_each_pair's_order": {"agree": 10, "disagree": 0}, "mean_difference": -0.006, "mean_absolute_difference_as_percent_of_the_mean_size": 5.7, "mean_absolute_difference_in_changes_between_members_as_percent_of_their_mean_size": 15.2}, "RPBE against rev-vdW-DF2": {"on_each_member's_sign": {"agree": 5, "disagree": 0}, "on_each_pair's_order": {"agree": 6, "disagree": 3, "too_close_to_tell": 1}, "mean_difference": 0.2, "mean_absolute_difference_as_percent_of_the_mean_size": 39.0, "mean_absolute_difference_in_changes_between_members_as_percent_of_their_mean_size": 93.7}}}, {"quantity": "the barrier, as the rise from the reactants to the highest of them, the top and the products, in eV", "methods_and_checks": ["Plane-wave PAW DFT. rev-vdW-DF2 made the structures and vibrations, from starts that learned potentials proposed, and r²SCAN+rVV10, optB88-vdW and RPBE are single points on those structures. optB88-vdW is close kin to rev-vdW-DF2, so their agreement shows little, and RPBE has no dispersion, so it binds large fragments too weakly. A star marks what is adsorbed. Each fragment is alone in its cell on a clean face, where a film that grows is crowded and rough. Energies are electronic, with no zero-point energy unless they say so. Against 15 barriers of small molecules on Ru, Rh, Ir and NiAl, derived from measurements (three are those of functionals that match molecular beams, one of them RPBE), the mean absolute error was 0.41 eV (46% of the mean size) in rev-vdW-DF2, 0.50 (55%) in r²SCAN+rVV10, 0.35 (39%) in optB88-vdW and 0.16 (18%) in RPBE. On average rev-vdW-DF2 put the 7 from the gas 0.56 eV (77%) too low, the 5 splittings on the surface 0.29 eV (31%) too low and the 3 recombinations 0.28 eV (22%) too high. In rev-vdW-DF2, 29 differences between them of over 0.2 eV (0.87 on average) were 58% off, and 86% had the right sign. So rev-vdW-DF2 missed our pass mark (0.2 eV and 25%, with differences under 50% off and 85% right in sign). RPBE met it. Trends between faces are barely tested. No measured case had a halogen, a precursor or a large ligand, or was on Mo or a silicide. In all 26 whole reactions that were checked against tabulated enthalpies (of metal halides, carbonyls and RuO₄), all four methods put the way from the gaseous precursor to the film too far uphill, by a mean 1.6 to 1.9 eV a molecule (47% to 57% of the mean size). Their spread doesn't show this error, and how it's shared among the steps is unknown."], "members": [{"member": "MnP-type RhSi(011)", "note": "Rh(C2H4)2(Cp)* is taken as it lands from the gas, with no full bond from its Rh to the slab. A form with one may be much lower, and may be the one in which it lands on another face.", "rev-vdW-DF2": 0.93, "r²SCAN+rVV10": 1.12, "optB88-vdW": 0.91, "RPBE": 1.27}, {"member": "Rh(100)", "note": "On the lowest proposed path DFT couldn't converge this step's saddle, so the barrier is only an estimate, which may be too high or too low. Rh(C2H4)2(Cp)* has a ring that lies on the slab, and holds its Rh by only one carbon, so it's well on the way to splitting. ", "rev-vdW-DF2": 0.98, "r²SCAN+rVV10": 1.08, "optB88-vdW": 0.98, "RPBE": 0.95}, {"member": "Rh(111)", "note": "On the lowest proposed path DFT couldn't converge this step's saddle, so the barrier is only an estimate, which may be too high or too low. Rh(C2H4)2(Cp)* is taken as it lands from the gas, with no full bond from its Rh to the slab. A form with one may be much lower, and may be the one in which it lands on another face.", "r²SCAN+rVV10": 1.0, "optB88-vdW": 0.87, "RPBE": 0.64}, {"member": "Rh(211)", "note": "On the lowest proposed path DFT couldn't converge this step's saddle, so the barrier is only an estimate, which may be too high or too low. Rh(C2H4)2(Cp)* has a ring that lies on the slab, and holds its Rh by only one carbon, so it's well on the way to splitting. Rh(C2H4)2* has a pose 0.15 eV lower in rev-vdW-DF2 that counts as broken, though its Rh–C distance is only 2.75 Å, so its energy depends on where a bond is taken to end.", "r²SCAN+rVV10": 0.86, "RPBE": 0.8}, {"member": "RhAl(110)", "note": "On the lowest proposed path DFT couldn't converge this step's saddle, so the barrier is only an estimate, which may be too high or too low. Rh(C2H4)2(Cp)* is taken as it lands from the gas, with no full bond from its Rh to the slab. A form with one may be much lower, and may be the one in which it lands on another face. ", "r²SCAN+rVV10": 1.22, "optB88-vdW": 1.1, "RPBE": 1.5}]}]}